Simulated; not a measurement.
{"series": "decomposition of an adsorbed fragment, as the strain changes (reaction: SiH₂* → SiH* + H*; crystal: Ge; face: (001)-2×1; cover of the other sites: none; bridging the two atoms of one dimer (Ge and Ge))", "what_changes": "the strain", "about": "These values are gathered from the members' own records, and the series may have further members that aren't given here. A pair of members is compared in the methods that have both. The methods disagree on it if two put it in opposite orders, each by more than any stated margin, and it's otherwise too close to tell if one is within that margin. Signs are counted likewise. A percentage is null where the mean size is within the margin. Agreement between methods doesn't show that they're right.", "quantities": [{"quantity": "the barrier from the lowest earlier minimum on the surface to the saddle, in eV", "methods_and_checks": ["Plane-wave PAW DFT on slabs in the DFT code, with no zero-point terms. A learned potential proposed the structures, r²SCAN+rVV10 converged them, and any other method is a single point on those. This sort of step missed our check against measurements. Against a barrier that we estimated from the measured lifetime of SiH₃ on Si(001) and an assumed prefactor, with zero-point terms added and the lowest of our mechanisms, r²SCAN+rVV10 was 0.34 eV too low (36% of its size). On the same structures the error was 0.34 eV (37%) in HSE06-D3(BJ), 0.53 eV (56%) in rev-vdW-DF2, 0.40 eV (43%) in RPBE. RPBE has no dispersion term, so can put a state that dispersion binds, as it does a large adsorbed molecule, far too high. The methods' agreement is therefore also counted without it."], "members": [{"member": "strained by −3.0% in its plane", "note": "Its own record lists a doubt.", "r²SCAN+rVV10": 1.4, "HSE06-D3(BJ)": 1.59, "rev-vdW-DF2": 1.34, "RPBE": 1.42}, {"member": "strained by −1.5% in its plane", "r²SCAN+rVV10": 1.33, "HSE06-D3(BJ)": 1.45, "rev-vdW-DF2": 1.15, "RPBE": 1.25}, {"member": "none", "r²SCAN+rVV10": 1.35, "HSE06-D3(BJ)": 1.48, "rev-vdW-DF2": 1.17, "RPBE": 1.27}, {"member": "strained by +1.5% in its plane", "r²SCAN+rVV10": 1.39, "HSE06-D3(BJ)": 1.52, "rev-vdW-DF2": 1.2, "RPBE": 1.3}], "agreement": {"margin": 0.03, "all methods but RPBE": {"on_each_member's_sign": {"agree": 4, "disagree": 0}, "on_each_pair's_order": {"agree": 3, "disagree": 0, "too_close_to_tell": 3}}, "all methods": {"on_each_member's_sign": {"agree": 4, "disagree": 0}, "on_each_pair's_order": {"agree": 3, "disagree": 0, "too_close_to_tell": 3}}, "HSE06-D3(BJ) against r²SCAN+rVV10": {"on_each_member's_sign": {"agree": 4, "disagree": 0}, "on_each_pair's_order": {"agree": 4, "disagree": 0, "too_close_to_tell": 2}, "mean_difference": 0.143, "mean_absolute_difference_as_percent_of_the_mean_size": 10.4, "mean_absolute_difference_in_changes_between_members_as_percent_of_their_mean_size": 84.0}, "rev-vdW-DF2 against r²SCAN+rVV10": {"on_each_member's_sign": {"agree": 4, "disagree": 0}, "on_each_pair's_order": {"agree": 3, "disagree": 0, "too_close_to_tell": 3}, "mean_difference": -0.153, "mean_absolute_difference_as_percent_of_the_mean_size": 11.2, "mean_absolute_difference_in_changes_between_members_as_percent_of_their_mean_size": 156.0}, "RPBE against r²SCAN+rVV10": {"on_each_member's_sign": {"agree": 4, "disagree": 0}, "on_each_pair's_order": {"agree": 3, "disagree": 0, "too_close_to_tell": 3}, "mean_difference": -0.0575, "mean_absolute_difference_as_percent_of_the_mean_size": 4.9, "mean_absolute_difference_in_changes_between_members_as_percent_of_their_mean_size": 132.0}}}, {"quantity": "the largest rise on the whole way from the reactants to the products, any desorption included, in eV", "methods_and_checks": ["Plane-wave PAW DFT on slabs in the DFT code, with no zero-point terms. A learned potential proposed the structures, r²SCAN+rVV10 converged them, and any other method is a single point on those. This sort of step missed our check against measurements. Against a barrier that we estimated from the measured lifetime of SiH₃ on Si(001) and an assumed prefactor, with zero-point terms added and the lowest of our mechanisms, r²SCAN+rVV10 was 0.34 eV too low (36% of its size). On the same structures the error was 0.34 eV (37%) in HSE06-D3(BJ), 0.53 eV (56%) in rev-vdW-DF2, 0.40 eV (43%) in RPBE. RPBE has no dispersion term, so can put a state that dispersion binds, as it does a large adsorbed molecule, far too high. The methods' agreement is therefore also counted without it."], "members": [{"member": "strained by −3.0% in its plane", "note": "Its own record lists a doubt.", "r²SCAN+rVV10": 1.4, "HSE06-D3(BJ)": 1.59, "rev-vdW-DF2": 1.34, "RPBE": 1.42}, {"member": "strained by −1.5% in its plane", "r²SCAN+rVV10": 1.33, "HSE06-D3(BJ)": 1.45, "rev-vdW-DF2": 1.15, "RPBE": 1.25}, {"member": "none", "r²SCAN+rVV10": 1.35, "HSE06-D3(BJ)": 1.48, "rev-vdW-DF2": 1.17, "RPBE": 1.27}, {"member": "strained by +1.5% in its plane", "r²SCAN+rVV10": 1.39, "HSE06-D3(BJ)": 1.52, "rev-vdW-DF2": 1.2, "RPBE": 1.3}], "agreement": {"margin": 0.03, "all methods but RPBE": {"on_each_member's_sign": {"agree": 4, "disagree": 0}, "on_each_pair's_order": {"agree": 3, "disagree": 0, "too_close_to_tell": 3}}, "all methods": {"on_each_member's_sign": {"agree": 4, "disagree": 0}, "on_each_pair's_order": {"agree": 3, "disagree": 0, "too_close_to_tell": 3}}, "HSE06-D3(BJ) against r²SCAN+rVV10": {"on_each_member's_sign": {"agree": 4, "disagree": 0}, "on_each_pair's_order": {"agree": 4, "disagree": 0, "too_close_to_tell": 2}, "mean_difference": 0.143, "mean_absolute_difference_as_percent_of_the_mean_size": 10.4, "mean_absolute_difference_in_changes_between_members_as_percent_of_their_mean_size": 84.0}, "rev-vdW-DF2 against r²SCAN+rVV10": {"on_each_member's_sign": {"agree": 4, "disagree": 0}, "on_each_pair's_order": {"agree": 3, "disagree": 0, "too_close_to_tell": 3}, "mean_difference": -0.153, "mean_absolute_difference_as_percent_of_the_mean_size": 11.2, "mean_absolute_difference_in_changes_between_members_as_percent_of_their_mean_size": 156.0}, "RPBE against r²SCAN+rVV10": {"on_each_member's_sign": {"agree": 4, "disagree": 0}, "on_each_pair's_order": {"agree": 3, "disagree": 0, "too_close_to_tell": 3}, "mean_difference": -0.0575, "mean_absolute_difference_as_percent_of_the_mean_size": 4.9, "mean_absolute_difference_in_changes_between_members_as_percent_of_their_mean_size": 132.0}}}, {"quantity": "the reaction energy, in eV", "methods_and_checks": ["Plane-wave PAW DFT on slabs in the DFT code, with no zero-point terms. A learned potential proposed the structures, r²SCAN+rVV10 converged them, and any other method is a single point on those. This sort of step missed our check against measurements. Against a barrier that we estimated from the measured lifetime of SiH₃ on Si(001) and an assumed prefactor, with zero-point terms added and the lowest of our mechanisms, r²SCAN+rVV10 was 0.34 eV too low (36% of its size). On the same structures the error was 0.34 eV (37%) in HSE06-D3(BJ), 0.53 eV (56%) in rev-vdW-DF2, 0.40 eV (43%) in RPBE. RPBE has no dispersion term, so can put a state that dispersion binds, as it does a large adsorbed molecule, far too high. The methods' agreement is therefore also counted without it."], "members": [{"member": "strained by −3.0% in its plane", "note": "Its own record lists a doubt.", "r²SCAN+rVV10": 0.43, "HSE06-D3(BJ)": 0.51, "rev-vdW-DF2": 0.47, "RPBE": 0.56}, {"member": "strained by −1.5% in its plane", "r²SCAN+rVV10": 0.32, "HSE06-D3(BJ)": 0.33, "rev-vdW-DF2": 0.25, "RPBE": 0.35}, {"member": "none", "r²SCAN+rVV10": 0.31, "HSE06-D3(BJ)": 0.32, "rev-vdW-DF2": 0.23, "RPBE": 0.33}, {"member": "strained by +1.5% in its plane", "r²SCAN+rVV10": 0.32, "HSE06-D3(BJ)": 0.31, "rev-vdW-DF2": 0.23, "RPBE": 0.32}], "agreement": {"margin": 0.03, "all methods but RPBE": {"on_each_member's_sign": {"agree": 4, "disagree": 0}, "on_each_pair's_order": {"agree": 3, "disagree": 0, "too_close_to_tell": 3}}, "all methods": {"on_each_member's_sign": {"agree": 4, "disagree": 0}, "on_each_pair's_order": {"agree": 3, "disagree": 0, "too_close_to_tell": 3}}, "HSE06-D3(BJ) against r²SCAN+rVV10": {"on_each_member's_sign": {"agree": 4, "disagree": 0}, "on_each_pair's_order": {"agree": 3, "disagree": 0, "too_close_to_tell": 3}, "mean_difference": 0.0225, "mean_absolute_difference_as_percent_of_the_mean_size": 8.0, "mean_absolute_difference_in_changes_between_members_as_percent_of_their_mean_size": 75.0}, "rev-vdW-DF2 against r²SCAN+rVV10": {"on_each_member's_sign": {"agree": 4, "disagree": 0}, "on_each_pair's_order": {"agree": 3, "disagree": 0, "too_close_to_tell": 3}, "mean_difference": -0.05, "mean_absolute_difference_as_percent_of_the_mean_size": 20.3, "mean_absolute_difference_in_changes_between_members_as_percent_of_their_mean_size": 111.1}, "RPBE against r²SCAN+rVV10": {"on_each_member's_sign": {"agree": 4, "disagree": 0}, "on_each_pair's_order": {"agree": 3, "disagree": 0, "too_close_to_tell": 3}, "mean_difference": 0.045, "mean_absolute_difference_as_percent_of_the_mean_size": 13.0, "mean_absolute_difference_in_changes_between_members_as_percent_of_their_mean_size": 111.1}}}]}